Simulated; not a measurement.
{"formula": "Ba6Mg5Ag", "space_group": "Cmmm", "property": "Bader charges", "method": {"name": "r²SCAN, with Bader's analysis of the density", "program": "our DFT code", "known_error": "In our tests on over 100 crystals, our DFT code's and VASP's mean charges of an element differed by 0.01 e in the median, and by about 0.3 e at most, in perchlorates, where our DFT code's match a calculation with all the electrons."}, "notes": ["Sites are numbered by element in the order of the structure's list, and are given only where an element's atoms differ by 0.05 e or more.", "A Bader charge is not an oxidation state: in a salt it's usually smaller, and in an alloy it also counts how the atoms share the space.", "Our own script averages the atoms' charges, and gives any maximum of the density on a bond between two like atoms of a non-metal or metalloid to those atoms.", "Electrons between the atoms, as in an electride, count as an atom's unless the density has a maximum there."], "structure": {"cell": {"a": 6.106, "b": 18.374, "c": 8.675}, "sites": [["Ba", "4k", 0, 0, 0.2615], ["Ba", "8n", 0, 0.3409, 0.2557], ["Mg", "2b", 0.5, 0, 0], ["Mg", "4i", 0, 0.1695, 0], ["Mg", "4j", 0, 0.1798, 0.5], ["Ag", "2c", 0.5, 0, 0.5]], "relaxed_in": "r²SCAN", "starting_structure": "a calculated one from the Alexandria database"}, "values": {"mean_charges_e": {"Ba": 0.94, "Mg": -0.86, "Ag": -1.3}, "charges_of_unlike_sites_e": {"Ba1": 0.97, "Ba2": 0.92}, "mean_basin_volumes_Å3": {"Ba": 35.7, "Mg": 45.6, "Ag": 44.7}}, "ground_state": {"method": "r²SCAN", "program": "our DFT code", "energy_above_hull_meV_per_atom": 35, "magnetic_order": "none"}, "run_times": {"this_property": ["Our DFT code, r²SCAN single point with Bader charges (12 atoms, 192 k-points): 16 s on 16 vCPUs (AMD EPYC)."]}}